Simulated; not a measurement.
{"formula": "Mg5Ga", "space_group": "Cmmm", "property": "relaxed structure and formation energy", "method": {"name": "r²SCAN", "program": "dft", "known_error": "On alloys and other crystals with few anions or none in our tests, it missed measured formation enthalpies by 0.05 eV per atom and volumes by 1.5% on average. Its competing phases and elements may have used any of our builds. Put on one zero, their energies agreed within 0.13 meV per atom in nine of ten, but about one magnetic run in fifty ended in another state."}, "notes": ["A learned potential took the relaxation's first steps, and DFT finished it. No distortion of lower symmetry was looked for, except any that an order of spins or orbitals brings, so the crystal may be unstable against one.", "The hull is built from a list of measured and predicted phases of these elements, in the same method. Most of those were relaxed by a learned potential and then loosely by DFT, which in a few left the potential's cell as it was.", "The states at the Fermi level are averaged over about 0.1 eV.", "A label such as Mg1 counts that element's sites, in the structure's order.", "The formation energy is relative to hcp Mg and α-Ga."], "values": {"formation_energy_eV_per_atom": -0.041, "energy_above_hull_meV_per_atom": 41, "cohesive_energy_eV_per_atom": 1.94, "band_gap_eV": 0.0, "states_at_fermi_level_per_eV_per_atom": 0.38, "unenhanced_sommerfeld_coefficient_mJ_per_K2_per_mol_of_atoms": 0.91, "density_g_per_cm3": 2.53, "volume_Å3_per_atom": 20.96, "magnetic_order": "none", "dimensions_of_bonding": 3, "is_polar": false, "nearest_neighbours_Å": {"Mg–Ga": 3.03, "Mg–Mg": 3.03}, "neighbours": {"Mg1": "8 Mg (4 at 3.03 and 4 at 3.05 Å) and 4 Ga at 3.11 Å [cuboctahedron]", "Mg2": "2 Ga at 3.05 Å and 10 Mg at 3.05 to 3.20 Å [cuboctahedron]", "Mg3": "10 Mg at 3.03 to 3.22 Å and 2 Ga at 3.03 Å [cuboctahedron]", "Ga": "12 Mg (4 at 3.03, 4 at 3.05 and 4 at 3.11 Å) [cuboctahedron]"}, "lowest_mixture_of_other_formulas": [{"formula": "Mg5Ga2", "space_group": "Ibam", "share_of_atoms": 0.583, "formation_energy_eV_per_atom": -0.142, "structure_is_from": "the Materials Project"}, {"formula": "Mg", "share_of_atoms": 0.417}], "energy_above_that_mixture_meV_per_atom": 41}, "structure": {"cell": {"a": 4.394, "b": 13.042, "c": 4.389}, "sites": [["Mg", "2a", 0, 0, 0], ["Mg", "4i", 0, 0.3378, 0], ["Mg", "4j", 0, 0.1597, 0.5], ["Ga", "2c", 0.5, 0, 0.5]], "relaxed_in": "r²SCAN", "before_relaxation": {"source": "a calculated one from the Alexandria database", "space_group": "Cmmm", "cell": {"a": 4.383, "b": 13.422, "c": 4.366}, "sites": [["Mg", "2a", 0, 0, 0], ["Mg", "4i", 0, 0.3369, 0], ["Mg", "4j", 0, 0.1617, 0.5], ["Ga", "2c", 0.5, 0, 0.5]]}}, "notes_on_the_results": {"notes": ["Another structure of this formula, one from the Materials Project in space group Cm, lies 10 meV per atom above the crystal.", "No moments survive from a start with parallel spins."]}, "run_times": {"relaxation_and_ground_state": ["The learned potential PET-MAD, first guess at the structure, which DFT may not use (6 atoms): 15 s on 4 vCPUs (Intel Xeon).", "r²SCAN single point, 4 runs (6 atoms): from 7 s (240 k-points, light settings) to 19 s (672 k-points) on 4 vCPUs (Intel Xeon), summing to 61 s.", "r²SCAN relaxation (6 atoms, 288 k-points, 5 steps): 24 s on 4 vCPUs (Intel Xeon).", "r²SCAN relaxation (6 atoms, 672 k-points, 5 steps): 18 s on 16 vCPUs (Intel Xeon).", "r²SCAN single point with band energies (6 atoms, 324 k-points, bands at 301 k-points): 10 s on 16 vCPUs (Intel Xeon).", "Together these used 14 vCPU-minutes."]}}